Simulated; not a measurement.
{"formula": "RbKCrO3", "space_group": "P-1", "property": "magnetic ground state among collinear orders", "method": {"name": "r²SCAN+U (U = 1 eV on Cr)", "program": "dft", "known_error": "On oxides and halides with a U in our tests, it told rightly whether a magnet has a net moment or is an antiferromagnet in 158 of 184, missed measured ordered moments by 0.3 μB on average, and gave an order to 10 of 11 that really have none. Its competing phases and elements may have used any of our builds. Put on one zero, their energies agreed within 0.13 meV per atom in nine of ten, but about one magnetic run in fifty ended in another state."}, "notes": ["The moments are spins alone, and a site's is that within a sphere whose radius is about 0.4 of its atom's shortest bond.", "In our tests on oxides, the gap in r²SCAN with a U missed measured ones by 0.5 eV on average, and was about as often too wide as too narrow."], "caution": "Some of these results are doubtful; see the notes after them.", "structure": {"cell": {"a": 5.434, "b": 6.123, "c": 6.291, "alpha": 69.55, "beta": 85.44, "gamma": 81.8}, "sites": [["Rb", "2i", 0.2332, 0.2044, 0.4869], ["K", "2i", 0.2887, 0.5281, 0.81], ["Cr", "2i", 0.2524, 0.9362, 0.0818], ["O", "2i", 0.0181, 0.1878, 0.027], ["O", "2i", 0.2707, 0.7299, 0.3557], ["O", "2i", 0.481, 0.881, 0.8772]], "relaxed_in": "r²SCAN+U (U = 1 eV on Cr)", "starting_structure": "a calculated one from the Open Quantum Materials Database"}, "values": {"magnetic_order": "ferromagnetic", "kind_of_order_is_decided_in_this_method": false, "net_moment_μB_per_formula_unit": 2.0, "magnetisation_T": 0.24, "site_moments_μB": {"Cr": 1.58}, "list_of_orders": [{"order": "parallel spins", "energy_meV_per_magnetic_atom": 0}, {"order": "spins opposed in none of the Cr–Cr pairs at 2.91 Å, all at 5.98 Å and all at 6.01 Å", "energy_meV_per_magnetic_atom": 0.1}, {"order": "spins opposed in none of the Cr–Cr pairs at 2.91 Å, all at 5.98 Å and none at 6.01 Å", "energy_meV_per_magnetic_atom": 0.1}, {"order": "spins opposed in none of the Cr–Cr pairs at 2.91 Å, none at 5.98 Å and all at 6.01 Å", "energy_meV_per_magnetic_atom": 0.2}, {"order": "spins opposed in all of the Cr–Cr pairs at 2.91 Å, none at 5.98 Å and all at 6.01 Å", "energy_meV_per_magnetic_atom": 33}]}, "ground_state": {"method": "r²SCAN+U", "program": "dft", "energy_above_hull_meV_per_atom": 19}, "notes_on_the_results": {"notes": ["By their coarse meshes of k-points, the list's energies can be several meV off.", "The magnetic order is undecided, since the lowest states are too close to rank with confidence. One of them has opposed spins and no net moment, and the values are for another.", "This is the lowest state found from 18 collinear starts. The list's distances and energies, per Cr, are from rougher runs with fewer k-points, on the structure relaxed from parallel spins. With the full k-points, and relaxed only where that promised a gain, the best other state lies 0.1 meV per Cr higher. The gap depends on the order: in r²SCAN+U and on the same k-points, another state, with opposed spins and no net moment, has a gap that is 0.05 eV wider. The list leaves out further states, from +8.0 up.", "The electrons with a U may settle in several states, and this is the lowest that a search found in this cell."]}}